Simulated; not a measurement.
{"formula": "Dy2Sn2O7", "space_group": "Fd-3m", "property": "elastic stiffness", "method": {"name": "r²SCAN, from the stresses under strains of about 1% with the atoms relaxed, at 0 K", "program": "our DFT code", "known_error": "In our tests of r²SCAN on semiconductors and insulators without moments, the bulk modulus was typically 6% from the measured one (167 crystals), and the shear modulus 4%, mostly too high (57)."}, "notes": ["The constants are the independent ones, in Voigt's notation.", "The first three moduli are a polycrystal's, as Hill's means of Reuss's and Voigt's bounds, and they give the sound speeds and the Debye temperature. The hydrostatic bulk modulus is a single crystal's, in the limit of zero pressure. The minimum conductivity is Cahill's estimate of what vibrations alone would carry in the same solid fully disordered, at high temperature, and isn't the crystal's.", "An elastically stable crystal can still have unstable vibrations.", "With 4f held in the core, any softening from those electrons' order or their response to a strain is left out. In our tests on 19 such crystals of trivalent lanthanides, eight of them elements, the bulk modulus was typically 4% from the measured one.", "The values leave out spin–orbit coupling.", "The remaining notes are on the crystal's structure and ground state.", "Dy is calculated as trivalent, with its 4f electrons held in the core, so their moment and levels are left out. Its PAW file is pslibrary's, regenerated with an added f projector that was set by agreement with VASP.", "The gap in r²SCAN is usually too narrow, but the 4f levels that are left out, above all Pr's and Tb's, can really lie inside a wide gap, and make the real one narrower still.", "The ground state's values with spin–orbit coupling are our DFT code's without it, plus the changes that VASP finds in r²SCAN, since our DFT code can't add it with our PAW files that hold 4f electrons in the core."], "values": {"bulk_modulus_GPa": 190, "shear_modulus_GPa": 104, "young_modulus_GPa": 264, "poisson_ratio": 0.27, "elastically_stable": true, "elastic_constants_GPa": {"C11": 341, "C12": 115, "C44": 98.7}, "density_g_per_cm3": 8.0, "hydrostatic_bulk_modulus_GPa": 190, "bulk_modulus_bounds_GPa": [190, 190], "shear_modulus_bounds_GPa": [104, 104], "universal_anisotropy_index": 0.02, "bulk_over_shear_modulus": 1.83, "young_moduli_along_x_y_z_GPa": [283, 283, 283], "linear_compressibilities_along_x_y_z_per_TPa": [1.75, 1.75, 1.75], "longitudinal_sound_speed_km_per_s": 6.41, "transverse_sound_speed_km_per_s": 3.61, "mean_sound_speed_km_per_s": 4.01, "debye_temperature_K": 512, "minimum_lattice_thermal_conductivity_W_per_m_K": 1.4}, "structure": {"origin_choice": 2, "cell": {"a": 10.385}, "sites": [["Dy", "16c", 0, 0, 0], ["Sn", "16d", 0.5, 0.5, 0.5], ["O", "8a", 0.125, 0.125, 0.125], ["O", "48f", 0.4119, 0.125, 0.125]], "relaxed_in": "r²SCAN", "starting_structure": "a calculated one from the Materials Project"}, "ground_state": {"method": "r²SCAN", "program": "our DFT code", "energy_above_hull_meV_per_atom": 0, "magnetic_order_without_4f_moments": "none"}, "run_times": {"this_property": ["Our DFT code, r²SCAN relaxation in a fixed cell for the elastic constants, 2 runs (22 atoms, 4×4×4 k-mesh, 3 steps): 24 s each on 4 vCPUs."]}}